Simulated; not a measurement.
{"formula": "Ba2Pt4AgZn3", "space_group": "P-4m2", "property": "optical response and colour of a metal", "method": {"name": "r²SCAN", "program": "dft", "known_error": "In our tests on 21 metals, its reflectance near 633 nm missed the measured one by 4 percentage points in the median, but by 19 to 28 in copper, TiN and AuAl₂, and in an earlier test by 38 in VN."}, "notes": ["The spectrum is that of independent particles, without local fields or spin–orbit coupling. The free electrons' damping isn't calculated, but taken as 0.1 eV. The transitions between bands are smeared by 0.1 eV, and their lifetimes, which would smooth peaks and dips, are left out.", "A reflectance is a flat surface's at normal incidence, and the colour is that of its mirror reflection in daylight. They and ε are means over polarisations. The film is free-standing and has that mean ε, and the sunlight is AM1.5G. The sphere is far smaller than the wavelength, and a value for a range is a mean over photon energy. The dip is the lowest clear local minimum from 390 to 750 nm, and its place is only rough.", "The lowest plasmon is taken as the first energy at which ε₁ rises through zero with an ε₂ under 2, or under 5 if that zero is sharp. The strongest peak of energy loss can lie far higher. Over 8 eV ε₁ often grazes zero, so the plasmon can be many eV wide, and another zero could have counted. Its energy hasn't been tested against measurement."], "values": {"unscreened_plasma_energy_of_free_electrons_eV": 3.6, "least_unscreened_plasma_energy_over_polarisations_eV": 2.76, "polarisation_of_plasmon_and_onset": "across c", "lowest_plasmon_eV": 20.28, "interband_onset_eV": null, "reflectance_percent": {"450 nm": 45, "550 nm": 51, "633 nm": 52, "650 nm": 53}, "permittivity_at_633_nm": {"ε1": -1.0, "ε2": 14}, "dip_in_reflectance": {"wavelength_nm": 480, "reflectance_percent": 42}, "interband_ε2": {"0.5 eV": 31, "0.75 eV": 38, "1 eV": 40, "1.25 eV": 33, "1.5 eV": 21, "2 eV": 14, "3 eV": 12, "5 eV": 4.9}, "plasmonic_quality_−ε1/ε2_at_633_nm": 0.07, "colour_CIELAB": {"L*": 76, "a*": 2, "b*": 5, "C*": 5}, "sunlight_absorbed_by_an_opaque_piece_percent": 43, "daylight_through_a_10_nm_film_percent": 32, "width_of_hyperbolic_range_eV": 0.0, "absorption_of_a_small_sphere_in_water_um2_per_um3": {"400 to 700 nm": 19, "700 to 1350 nm": 5.9}, "mean_interband_ε2_from_800_to_2500_nm": 34}, "structure": {"cell": {"a": 4.368, "c": 10.981}, "sites": [["Ba", "2g", 0, 0.5, 0.2458], ["Pt", "1a", 0, 0, 0], ["Pt", "1b", 0.5, 0.5, 0], ["Pt", "2g", 0, 0.5, 0.6479], ["Ag", "1c", 0.5, 0.5, 0.5], ["Zn", "1d", 0, 0, 0.5], ["Zn", "2g", 0, 0.5, 0.8791]], "relaxed_in": "r²SCAN", "starting_structure": "a calculated one from the Alexandria database"}, "ground_state": {"method": "r²SCAN", "program": "dft", "energy_above_hull_meV_per_atom": 89, "magnetic_order": "none"}, "notes_on_the_results": {"notes": ["The free electrons' plasma energy is 3.60 eV (3.9 across c and 2.8 along c). The plasmon is given for light polarised across c, where the crystal conducts best. That polarisation's ε₁ first rises through zero at 1.71 eV, but with an ε₂ of 16 that is too damped to count as a plasmon. The lowest zero that is sharp, or has little loss, is the plasmon at 20.28 eV.", "Up to 8 eV, the mean ε₂ of the transitions between bands has a local peak of 41 at 0.9 eV. For light polarised across c, the ε₂ of the transitions between bands is already over 1 at 0.3 eV, the lowest energy that is looked at, so no onset is given. A clear window, in which it stays under 1 just above the plasmon, is looked for only where the plasmon lies under 5 eV.", "At 633 nm, by axis, ε is 1.3 + 16i across c and −5.8 + 11i along c. Depending on the polarisation, it reflects 49% across c and 57% along c, a contrast of 9 points by the unrounded values.", "The absorption of a small sphere of it in water has no strong, clear peak between 0.5 and 5 eV, but rises to 99 μm² per μm³ by 5 eV. The sphere's plasmon needs ε₁ near −3.5 and a small ε₂.", "From 0.41 eV to 1.15 eV, ε₁ is negative for one polarisation and positive for another, and that is the widest of several such stretches. But to count as hyperbolic it has to be larger in size than ε₂ in both, and no such range is 0.05 eV wide. Within that stretch it comes nearest at 0.52 eV, where ε is −33 + 46i across c and 20 + 26i along c."]}, "run_times": {"this_property": ["r²SCAN single point with independent-particle optics (10 atoms, 294 k-points, 147-point k-mesh for the optics, 164 bands, k·p interpolation between the k-points): 2.2 min on 4 vCPUs (Intel Xeon)."]}}